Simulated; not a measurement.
{"formula": "NbRhTe5", "space_group": "Cmcm", "property": "Bader charges", "method": {"name": "r²SCAN+rVV10, with Bader's analysis of the density", "program": "our DFT code", "known_error": "In our tests on over 100 crystals, our DFT code's and VASP's mean charges of an element differed by 0.01 e in the median, and by about 0.3 e at most, in perchlorates, where our DFT code's match a calculation with all the electrons."}, "notes": ["Sites are numbered by element in the order of the structure's list, and are given only where an element's atoms differ by 0.05 e or more.", "A Bader charge is not an oxidation state: in a salt it's usually smaller, and in an alloy it also counts how the atoms share the space.", "Our own script averages the atoms' charges, and gives any maximum of the density on a bond between two like atoms of a non-metal or metalloid to those atoms.", "Electrons between the atoms, as in an electride, count as an atom's unless the density has a maximum there.", "The values leave out spin–orbit coupling."], "values": {"mean_charges_e": {"Rh": -0.23, "Nb": 1.26, "Te": -0.21}, "charges_of_unlike_sites_e": {"Te1": -0.36, "Te2": -0.3, "Te3": -0.03}, "mean_basin_volumes_Å3": {"Rh": 17.6, "Nb": 14.6, "Te": 31.5}}, "structure": {"cell": {"a": 3.664, "b": 13.256, "c": 15.643}, "sites": [["Rh", "4a", 0, 0, 0], ["Nb", "4c", 0, 0.4853, 0.25], ["Te", "4c", 0, 0.8249, 0.25], ["Te", "8f", 0, 0.0978, 0.1457], ["Te", "8f", 0, 0.3885, 0.0784]], "relaxed_in": "r²SCAN+rVV10", "starting_structure": "a calculated one, made by putting other elements into a structure from the Materials Project or the Crystallography Open Database and relaxing it with the learned potential PET-OMat"}, "ground_state": {"method": "r²SCAN+rVV10", "program": "our DFT code", "energy_above_hull_meV_per_atom": 41, "magnetic_order": "none"}, "run_times": {"this_property": ["Our DFT code, r²SCAN+rVV10 single point with Bader charges (14 atoms, 324 k-points): 28 s on 16 vCPUs (AMD EPYC)."]}}